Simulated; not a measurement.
{"formula": "Ba4MgRe2O12", "space_group": "R3m", "property": "spin–orbit splittings at the band edges", "method": {"name": "r²SCAN with spin–orbit coupling", "program": "dft", "known_error": "In our tests on 11 semiconductors with no atom heavier than tellurium, r²SCAN's split-off energies were typically 5% under the measured ones (in Carrier and Wei, arXiv:cond-mat/0403409), while its gaps are usually too narrow, and its spin splittings have had only one test against measurement (Sakano et al., arXiv:1205.3005)."}, "notes": ["The bands, and so the gap, were made self-consistent with spin–orbit coupling, with no atom moved.", "Coordinates of k are in the reciprocal axes of the conventional cell.", "The remaining notes are on the crystal's structure and ground state.", "The gap in r²SCAN is typically 20 to 30% too narrow, by our tests."], "values": {"r²SCAN_gap_without_the_coupling_eV": 2.44, "r²SCAN_gap_with_the_coupling_eV": 2.39, "valence_top_at": "Γ", "conduction_bottom_at": "near k = (0.02, 0.48, 1.04)", "valence_spin_splitting_meV": 0, "valence_spin_splitting_coefficient_α_eV_Å": "under 0.05", "conduction_spin_splitting_meV": 5, "conduction_spin_splitting_coefficient_α_eV_Å": 0.12}, "structure": {"cell": {"a": 5.776, "c": 28.231}, "sites": [["Ba", "3a", 0, 0, 0], ["Ba", "3a", 0, 0, 0.1587], ["Ba", "3a", 0, 0, 0.413], ["Ba", "3a", 0, 0, 0.5718], ["Mg", "3a", 0, 0, 0.8751], ["Re", "3a", 0, 0, 0.2849], ["Re", "3a", 0, 0, 0.7771], ["O", "9b", 0.1523, 0.8477, 0.3196], ["O", "9b", 0.1571, 0.8429, 0.7448], ["O", "9b", 0.1773, 0.8227, 0.91], ["O", "9b", 0.1835, 0.8165, 0.488]], "relaxed_in": "r²SCAN", "starting_structure": "a guess, made by putting other elements into another crystal's structure, and relaxing or resizing it with learned potentials"}, "ground_state": {"method": "r²SCAN", "program": "dft", "energy_above_hull_meV_per_atom": 0, "magnetic_order": "none"}, "notes_on_the_results": {"notes": ["Without the coupling, neither edge is a threefold level that lies clear of the other bands, so no split-off energy is given.", "Spins at the valence edge: the band's two branches lie within 1 meV of each other. Near Γ they have no splitting that is linear in k, or one with a coefficient under 0.05 eV Å. The fit gives about 0.010, which is too small to be resolved here.", "Spins at the conduction edge: the band's two branches lie 5.2 meV apart. The edge lies 0.028 Å⁻¹ from the zone-boundary point k = (0, 0.5, 1), where time reversal makes them meet, and under 1 meV lower than the band there. Near that point they part by 2αk, with a linear coefficient α of 0.12 eV Å along [1 0 0], 0.05 roughly along [1 3 1], and next to nothing at right angles to both. The spins circle round the point at right angles to k, in Rashba's pattern. Their component along any one axis makes up at most 80% of their squared length, with each direction of k weighted by its splitting squared. The points that are equivalent to it, or nearly, have other axes, and over them all the share is 74%. Rashba's pattern makes up 88% of the spins' squared length, with the same weights."]}, "run_times": {"this_property": ["r²SCAN+SOC single point with band energies (19 atoms, 32 k-points, with a search for the band edges over many further k-points): 45 s on 16 vCPUs (AMD EPYC)."]}}